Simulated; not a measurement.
{"formula": "AgMg2AlSe4", "space_group": "I-42m", "property": "point defect", "of": {"defect": "Si on Al's site"}, "method": {"name": "HSE06 supercell at one k-point, with the atoms held where r²SCAN+rVV10 left them after a search in PBEsol, and corrected for its size", "program": "VASP 6.6.1, with our DFT code for the band gap and the permittivities, and pydefect 0.10.1 for the correction", "known_error": "Twenty donors' levels were 0.13 eV from measured ones on average, but the eight deeper than 0.1 eV were 0.3 off and the worst 1.2."}, "notes": ["Charges from +1 to −1 were calculated, in a supercell of 48 atoms whose images lie 11.0 Å apart. There, at one mean-value k-point, away from Γ, VASP relaxed eleven defect structures with PBEsol, and then, with r²SCAN+rVV10, the best at each charge that the defect held. A relaxation stops, often at its first step in the second functional, once it is predicted to gain under 4 meV more in the first or 8 meV in the second, and that gain is counted. One that runs out of steps may have up to 50 meV left. The size correction (after Kumagai and Oba) uses a static permittivity of 7.2 to 7.4 by axis.", "Only the nearest neighbours are listed, so longer bonds may be left out.", "The remaining notes are on the crystal's structure and ground state.", "r²SCAN+rVV10 puts Cu's and Ag's filled d levels too high, so such a compound's gap is typically 0.6 to 1.1 eV too narrow, and can close."], "caution": "Some of these results are doubtful; see the notes after them.", "values": {"host_band_gap_eV": 2.91, "stable_charges": null, "transition_levels": [{"charges": "+1/-1", "above_valence_band_eV": null, "below_conduction_band_eV": null}]}, "structure": {"cell": {"a": 5.972, "c": 11.287}, "sites": [["Ag", "2a", 0, 0, 0], ["Mg", "4d", 0, 0.5, 0.25], ["Al", "2b", 0, 0, 0.5], ["Se", "8i", 0.2305, 0.2305, 0.3775]], "relaxed_in": "r²SCAN+rVV10", "starting_structure": "a calculated one from the Alexandria database"}, "ground_state": {"method": "r²SCAN+rVV10", "program": "our DFT code", "energy_above_hull_meV_per_atom": 10, "magnetic_order": "none"}, "notes_on_the_results": {"notes": ["VASP then ran HSE06 on four of the defect's structures and on the perfect cell, with the atoms held. Those are the states that were stable in r²SCAN or might become so, and the hybrid hasn't tested any other charge. The valence-band top is the perfect cell's highest level, moved by r²SCAN's step from its k-point to the true top, and the gap of 2.9 eV is HSE06's by our DFT code.", "As the Fermi level rises through the gap, the defect's charge seems to go from +1 to −1. (+1/−1) isn't settled: at a charge of 0, the study in r²SCAN, with self-interaction taken out, traps its electron, and the hybrid binds it less than that study does, and by under 0.6 eV if at all, on a structure from that study. Whatever that state's energy, the charges +1 and −1 cross 2.61 eV above the valence-band top and 0.30 eV below the conduction-band bottom, so the donor level is at least that deep. The charge of −1 may not be stable at all, since the state at a charge of 0 may lie lower.", "Counting from the valence-band top, the study from r²SCAN+rVV10's energies, in the same gap, has (+1/0) at 2.28 eV; (0/−1) unsettled at 2.75 eV. That study's energy at a charge of 0 isn't plain r²SCAN's, whose self-interaction tends to spread a carrier. The trapped electron's energy is taken from its orbital, as calculated in the same structure without that carrier. Not all of that study's levels are settled.", "At a charge of +1, it has 4 Se at 2.30 Å, where Al had 4 Se at 2.39 Å. At a charge of −1, it has 3 Se at 2.41 Å, where Al had 4 Se at 2.39 Å (of which 1 Se is now 3.84 Å away), and lies 1.6 Å off the site.", "With self-interaction taken out, the study in r²SCAN traps an electron 0.63 eV from the conduction-band bottom, at a charge of 0. Methods can differ by half an eV or more on such a carrier, even on one structure.", "These further numbers aren't settled. A state at a charge of 0 isn't counted, since a carrier is bound less than in r²SCAN with its self-interaction taken out. If it is counted, then by HSE06's own states, at +1, 0 and −1, the metastable (+1/0) lies 0.18 eV below the conduction-band bottom.", "HSE06 often makes so wide a gap too narrow, by a few tenths of an eV or, in the widest, by over 2 eV, so levels may lie further from one edge or both than is given, and one just inside the true gap may be missed."]}, "run_times": {"this_property": ["Our DFT code, r²SCAN single point, 2 runs (8 atoms): 6 s (75 k-points) and 15 s (200 k-points) on 4 vCPUs (Intel Xeon).", "Our DFT code, r²SCAN single point with band energies, 3 runs (8 atoms): from 6 s (75 k-points, bands at 10 k-points) to 13 s (75 k-points, bands at 50 k-points) on 4 vCPUs (Intel Xeon), summing to 28 s.", "Our DFT code, HSE06 single point with band energies (8 atoms, 75 k-points, bands at 1 k-point): 47 s on 16 vCPUs (AMD EPYC).", "Our DFT code, r²SCAN DFPT Γ-point phonons, permittivity and Born charges with their ground state (8 atoms, 75 k-points, further k-points of its own for the field's response): 67 s on 4 vCPUs (Intel Xeon 6975P-C).", "pydefect, finite-size charge corrections, 16 runs: 2 to 3 s each on 4 vCPUs (AMD EPYC), summing to 41 s.", "Its runs, timed or not, include those on the perfect crystal, and the semilocal search for the defect's structures."]}}